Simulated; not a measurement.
{"material": "amorphous SiO₂/largely crystalline HfO₂ with an oxide layer of 75% Tc and 25% Zr", "family": "dipole layers between amorphous silica and largely crystalline hafnia", "design": {"dopant": "Tc", "codopant": "Zr", "share": 25}, "added_cations_1e14_per_cm2": {"Tc": 5.44, "Zr": 1.81}, "method": "Learned potentials made this structure. NEP89 quenched the two films, and PET-MAD relaxed them, and then, with every mass set to 25 u, melted the middle of the stack at 5000 K, held it at 3200 K for 4.5 ps, cooled it to 1400 K in 9 ps and then to 100 K, and relaxed it. r²SCAN at 500 eV (PAW, Γ point, dipole correction) then relaxed it for up to 12 steps, towards 0.12 eV/Å. Atoms tagged 0 stayed where the potentials put them, and those tagged 2 moved as one body. The undoped stacks' and crystalline oxides' values were calculated beforehand in the DFT code, with the same PAW files. A threshold shift is the vacuum step of a blank, which is the same stack with a layer of HfO₂, less this stack's. In trials with Tc alone, no chain of bonds joined the silica to the hafnia in 8 of 11 cells. The shift of such a cell is that of two separate faces with the oxide between them, and not of a bonded gate stack.", "check_against_measurements": "This method missed its check: for six elements, differences between mean shifts were 0.32 V off, where 0.25 was allowed and predicting no change gives 0.44. That supports a large change's direction, and not its size. The other quantities are unchecked. No measured shift was compared for Tc. No measured shift was compared for Zr.", "limits": "There is no silicon channel, gate metal or fixed charge, and the layer was put at the interface by hand. The potentials have no explicit long-range electrostatics. PET-MAD's energies favour large dipoles more than r²SCAN's do, so it probably exaggerates differences between layers. The slab's free faces can set its gap. The melt's height is fixed by an assumed volume for each oxide, which the added thickness mostly repeats.", "note": "This is one small glass. Its step scatters from glass to glass by 0.6 to 1.2 V, depending on the layer, so only the mean of many is a prediction. A state's shares are as the DFT code divides it among the atoms, and another division would give other shares.", "zero_of_the_shifts": "The blank only adds HfO₂ to HfO₂, which should shift nothing, yet its vacuum step lies 0.26 ± 0.05 V from that of the stack with no layer, for an unknown cause. So the zero of these shifts is unsure by about that much, and those from the blank were mostly more negative than the measured ones. This layer's mean shift is negative from the blank and positive from the stack with no layer, so the calculation doesn't show which way it moves a threshold.", "left_out_of_the_mean_because": "the gap was under 0.2 eV", "r2SCAN": {"vacuum_step_hafnia_less_silica_eV": -1.538, "slab_gap_eV": 0.08, "highest_filled_state_shares": {"O": 0.93, "Si": 0.07, "Hf": 0.0, "Zr": 0.0, "Tc": 0.0}, "lowest_empty_state_shares": {"O": 0.48, "Si": 0.0, "Hf": 0.04, "Zr": 0.0, "Tc": 0.48}, "threshold_shift_V": 0.522, "largest_force_left_eV_per_angstrom": 0.199, "dopants": {"Tc": {"effective_coordination_number": 3.97, "oxygen_bond_angstrom": 1.727, "share_of_its_oxygens_on_Si": 0.04, "share_of_its_oxygens_on_Hf": 0.36}, "Zr": {"effective_coordination_number": 5.68, "oxygen_bond_angstrom": 2.091, "share_of_its_oxygens_on_Si": 0.08, "share_of_its_oxygens_on_Hf": 0.58}}, "Si_O_Si_bridges": 46, "oxygens_on_one_Si": 3, "O_O_bonds": 0}, "structure_from_the_learned_potentials": {"cell_angstrom": [10.5, 10.5, 32.0], "elements": "O Si O O O Si Si Si Si O O Si O O O O Si O O O O O O Si O Si O O O O O Si O O O O Si O O Si O O Si O Si Si O O O Si Si Si Si O Si Si O Si O O O Si Si O O O O O O O O O O Hf O O O Hf Hf Hf O O O Hf O O O O Hf Hf Hf Hf O Hf Hf O O O O O Hf Hf O O O Hf Hf Hf O O O O O O O Hf O O O O O O O Hf O O Hf Hf Hf O O Hf O O O O Hf O O O O O O Hf Zr O O Tc O O Tc O O O O O O O O O O O Tc O O Tc O O Tc O O O O Tc O O Zr", "tags": "100111011111110000011000110101110111101010111000010100011101000001110001222211122121211111112122112221212221222211121112211212122111221122112212111111111111111111111111111111111", "positions_angstrom": [[5.515, 8.565, 12.672], [4.524, 10.298, 6.019], [1.972, 4.996, 6.565], [3.244, 10.134, 10.215], [3.334, 4.809, 11.288], [3.765, 3.188, 11.844], [3.104, 3.962, 7.136], [10.365, 6.596, 12.383], [6.056, 8.507, 11.07], [0.998, 8.915, 9.962], [9.24, 5.589, 12.928], [0.287, 9.528, 13.162], [2.954, 2.973, 13.229], [7.244, 2.731, 10.354], [4.598, 0.019, 7.657], [3.506, 0.895, 5.356], [0.924, 6.164, 7.03], [7.426, 4.479, 6.412], [9.435, 8.549, 8.729], [1.353, 5.926, 12.599], [5.502, 9.216, 9.733], [1.912, 10.171, 6.961], [0.801, 6.593, 8.6], [9.848, 1.529, 6.364], [10.377, 7.957, 13.239], [7.772, 5.081, 12.504], [3.828, 8.836, 5.795], [7.255, 0.898, 12.112], [4.62, 3.964, 6.468], [0.155, 2.946, 13.61], [3.166, 2.607, 10.475], [0.053, 7.689, 9.512], [3.237, 8.404, 8.314], [5.272, 2.785, 12.12], [6.65, 5.997, 13.28], [4.016, 6.344, 13.176], [2.232, 9.102, 10.955], [7.57, 10.186, 7.612], [7.628, 3.502, 12.87], [2.565, 8.672, 6.839], [1.714, 9.687, 12.357], [9.697, 3.078, 6.77], [6.866, 2.445, 11.9], [7.611, 8.92, 11.226], [5.46, 6.907, 12.67], [2.15, 1.126, 6.239], [9.974, 0.565, 7.677], [9.91, 5.659, 6.646], [6.497, 2.114, 7.0], [2.436, 3.994, 9.866], [7.138, 0.727, 6.429], [8.321, 10.37, 11.419], [8.919, 4.444, 7.118], [8.658, 4.427, 8.737], [4.135, 9.626, 8.942], [7.364, 4.189, 9.648], [5.656, 6.914, 11.016], [2.833, 6.238, 12.072], [6.092, 4.233, 8.614], [2.85, 7.583, 11.181], [2.488, 2.455, 7.135], [8.942, 10.105, 8.495], [6.124, 3.7, 7.071], [1.508, 7.546, 6.356], [8.492, 1.073, 5.584], [7.517, 5.201, 10.902], [8.746, 0.32, 9.931], [10.045, 6.928, 10.838], [3.309, 4.565, 8.601], [6.03, 0.002, 5.483], [0.724, 1.404, 5.506], [0.924, 4.142, 9.97], [3.676, 2.766, 24.826], [5.426, 3.883, 25.107], [0.18, 5.293, 24.625], [5.42, 5.254, 26.576], [8.959, 6.678, 22.74], [7.213, 5.642, 22.488], [9.113, 8.271, 21.225], [7.179, 1.3, 26.217], [7.177, 0.044, 24.635], [9.02, 4.145, 22.869], [1.925, 0.004, 26.589], [1.891, 2.927, 21.074], [7.174, 8.017, 24.818], [5.453, 9.312, 22.883], [2.227, 9.355, 22.986], [3.392, 1.899, 21.993], [3.92, 0.368, 19.123], [3.808, 0.073, 22.611], [1.924, 8.183, 21.341], [7.153, 0.189, 18.888], [3.665, 5.294, 24.626], [5.249, 2.942, 21.354], [8.93, 3.882, 25.11], [8.923, 5.257, 26.577], [5.643, 6.926, 19.022], [0.201, 7.054, 21.006], [8.932, 0.004, 26.587], [5.427, 0.005, 26.59], [5.424, 9.135, 25.117], [3.668, 5.54, 22.466], [3.673, 0.042, 24.633], [8.289, 1.607, 22.504], [0.179, 2.767, 24.828], [3.67, 6.545, 26.211], [1.927, 3.884, 25.114], [0.208, 5.57, 22.502], [0.178, 0.045, 24.629], [0.173, 8.019, 24.821], [5.43, 2.447, 26.637], [1.919, 7.697, 26.64], [5.563, 0.72, 17.406], [6.371, 1.63, 14.865], [3.572, 9.644, 20.797], [3.678, 1.298, 26.217], [8.587, 1.549, 19.796], [5.514, 9.437, 19.263], [6.976, 10.213, 21.057], [1.929, 2.447, 26.644], [5.424, 7.695, 26.639], [7.326, 9.066, 17.487], [5.697, 1.339, 22.696], [7.172, 6.548, 26.206], [7.298, 7.33, 20.996], [7.169, 5.293, 24.621], [5.367, 8.046, 20.88], [8.925, 9.135, 25.113], [0.179, 1.296, 26.217], [3.097, 10.404, 17.438], [8.51, 4.071, 18.911], [10.43, 0.462, 19.708], [7.181, 2.768, 24.823], [8.92, 7.697, 26.638], [1.498, 8.073, 16.354], [1.895, 4.085, 22.894], [1.922, 9.135, 25.114], [3.672, 8.018, 24.827], [1.575, 1.868, 15.682], [5.295, 4.129, 23.03], [1.923, 5.255, 26.588], [8.928, 2.448, 26.644], [8.571, 9.395, 22.903], [0.172, 6.549, 26.211], [9.061, 3.213, 20.986], [0.163, 1.881, 21.263], [9.267, 3.804, 16.261], [6.218, 7.673, 17.523], [2.208, 1.417, 19.67], [5.446, 6.6, 22.536], [5.009, 1.309, 15.796], [9.62, 10.293, 12.346], [0.263, 4.361, 20.81], [4.89, 8.02, 16.551], [4.008, 0.25, 14.913], [1.565, 4.577, 15.21], [1.943, 6.662, 22.775], [0.488, 10.13, 14.607], [7.068, 6.453, 16.751], [7.044, 4.035, 21.14], [8.024, 1.591, 17.341], [10.022, 7.042, 18.102], [7.264, 0.283, 22.663], [0.243, 10.352, 17.817], [1.925, 8.112, 19.138], [1.18, 7.199, 17.855], [3.695, 4.18, 20.862], [8.775, 9.549, 19.611], [9.067, 2.96, 17.693], [1.85, 5.66, 17.815], [3.627, 7.039, 20.955], [0.386, 9.557, 21.012], [0.12, 2.462, 18.222], [1.576, 3.089, 14.462], [4.167, 2.771, 16.001], [5.483, 1.6, 19.809], [1.463, 10.225, 16.364]]}, "structure_after_r2SCAN": {"cell_angstrom": [10.5, 10.5, 32.0], "elements": "O Si O O O Si Si Si Si O O Si O O O O Si O O O O O O Si O Si O O O O O Si O O O O Si O O Si O O Si O Si Si O O O Si Si Si Si O Si Si O Si O O O Si Si O O O O O O O O O O Hf O O O Hf Hf Hf O O O Hf O O O O Hf Hf Hf Hf O Hf Hf O O O O O Hf Hf O O O Hf Hf Hf O O O O O O O Hf O O O O O O O Hf O O Hf Hf Hf O O Hf O O O O Hf O O O O O O Hf Zr O O Tc O O Tc O O O O O O O O O O O Tc O O Tc O O Tc O O O O Tc O O Zr", "tags": "100111011111110000011000110101110111101010111000010100011101000001110001222211122121211111112122112221212221222211121112211212122111221122112212111111111111111111111111111111111", "positions_angstrom": [[5.498, 8.563, 12.662], [4.524, 10.298, 6.019], [1.972, 4.996, 6.565], [3.248, 10.132, 10.218], [3.342, 4.796, 11.299], [3.749, 3.169, 11.818], [3.104, 3.962, 7.136], [10.363, 6.608, 12.392], [6.061, 8.506, 11.069], [1.001, 8.922, 9.952], [9.222, 5.608, 12.927], [0.31, 9.531, 13.191], [2.855, 2.907, 13.156], [7.22, 2.737, 10.349], [4.598, 0.019, 7.657], [3.506, 0.895, 5.356], [0.924, 6.164, 7.03], [7.426, 4.479, 6.412], [9.435, 8.549, 8.729], [1.345, 5.916, 12.591], [5.501, 9.218, 9.74], [1.912, 10.171, 6.961], [0.801, 6.593, 8.6], [9.848, 1.529, 6.364], [10.404, 7.956, 13.274], [7.758, 5.088, 12.499], [3.828, 8.836, 5.795], [7.268, 0.903, 12.104], [4.62, 3.964, 6.468], [0.115, 3.072, 13.773], [3.166, 2.606, 10.438], [0.056, 7.694, 9.51], [3.237, 8.404, 8.314], [5.246, 2.747, 12.136], [6.632, 5.998, 13.273], [4.004, 6.349, 13.169], [2.23, 9.099, 10.949], [7.57, 10.186, 7.612], [7.59, 3.509, 12.871], [2.565, 8.672, 6.839], [1.719, 9.678, 12.356], [9.697, 3.078, 6.77], [6.852, 2.441, 11.89], [7.612, 8.917, 11.245], [5.446, 6.909, 12.659], [2.15, 1.126, 6.239], [9.974, 0.565, 7.677], [9.91, 5.659, 6.646], [6.497, 2.114, 7.0], [2.432, 3.998, 9.857], [7.138, 0.727, 6.429], [8.336, 10.363, 11.433], [8.919, 4.444, 7.118], [8.658, 4.427, 8.737], [4.135, 9.626, 8.942], [7.362, 4.19, 9.643], [5.658, 6.913, 11.009], [2.823, 6.232, 12.064], [6.092, 4.233, 8.614], [2.838, 7.573, 11.169], [2.488, 2.455, 7.135], [8.942, 10.105, 8.495], [6.124, 3.7, 7.071], [1.508, 7.546, 6.356], [8.492, 1.073, 5.584], [7.51, 5.202, 10.898], [8.756, 0.305, 9.942], [10.048, 6.958, 10.851], [3.309, 4.565, 8.601], [6.03, 0.002, 5.483], [0.724, 1.404, 5.506], [0.93, 4.179, 10.012], [3.77, 3.079, 24.88], [5.52, 4.196, 25.161], [0.274, 5.606, 24.679], [5.514, 5.566, 26.63], [9.026, 6.992, 22.806], [7.288, 5.94, 22.544], [9.176, 8.536, 21.261], [7.273, 1.612, 26.27], [7.271, 0.356, 24.689], [9.106, 4.454, 22.927], [2.019, 0.316, 26.642], [1.975, 3.239, 21.092], [7.268, 8.33, 24.872], [5.585, 9.662, 22.911], [2.298, 9.665, 23.023], [3.463, 2.17, 22.034], [3.918, 0.649, 19.166], [3.885, 0.354, 22.657], [1.996, 8.463, 21.389], [7.151, 0.606, 18.907], [3.759, 5.606, 24.679], [5.322, 3.255, 21.4], [9.024, 4.194, 25.164], [9.017, 5.569, 26.631], [5.712, 7.264, 19.024], [0.268, 7.333, 21.096], [9.026, 0.317, 26.641], [5.521, 0.317, 26.644], [5.518, 9.447, 25.171], [3.742, 5.837, 22.529], [3.767, 0.355, 24.687], [8.364, 1.912, 22.526], [0.273, 3.079, 24.882], [3.764, 6.858, 26.265], [2.021, 4.197, 25.168], [0.29, 5.865, 22.576], [0.272, 0.357, 24.683], [0.267, 8.331, 24.874], [5.524, 2.759, 26.69], [2.013, 8.01, 26.694], [5.294, 1.121, 17.456], [6.262, 1.135, 14.77], [3.638, 9.921, 20.839], [3.772, 1.61, 26.27], [8.612, 1.888, 19.8], [5.619, 9.744, 19.307], [7.09, 10.654, 21.077], [2.023, 2.759, 26.698], [5.518, 8.007, 26.692], [7.309, 9.582, 17.437], [5.794, 1.671, 22.804], [7.266, 6.86, 26.26], [7.376, 7.613, 21.03], [7.263, 5.605, 24.675], [5.427, 8.285, 20.856], [9.019, 9.447, 25.167], [0.273, 1.608, 26.271], [2.998, 10.29, 17.744], [8.658, 4.436, 19.039], [10.39, 0.712, 19.673], [7.275, 3.08, 24.877], [9.014, 8.009, 26.691], [1.435, 8.178, 16.47], [1.996, 4.392, 22.946], [2.017, 9.447, 25.168], [3.766, 8.33, 24.88], [1.639, 2.015, 15.767], [5.38, 4.434, 23.076], [2.017, 5.567, 26.641], [9.022, 2.76, 26.697], [8.606, 9.713, 22.932], [0.267, 6.861, 26.264], [9.147, 3.501, 21.052], [0.259, 2.146, 21.197], [9.184, 4.214, 16.34], [6.247, 8.142, 17.554], [2.404, 1.902, 19.609], [5.528, 6.912, 22.567], [4.903, 1.364, 15.719], [9.623, 10.28, 12.382], [0.352, 4.649, 20.891], [4.887, 8.46, 16.621], [3.644, 0.302, 15.226], [1.748, 4.693, 15.164], [2.026, 6.97, 22.844], [0.56, 10.157, 14.628], [7.1, 6.969, 16.719], [7.124, 4.321, 21.206], [7.806, 2.075, 17.412], [9.927, 7.339, 18.293], [7.307, 0.592, 22.704], [0.263, 10.615, 17.81], [1.951, 8.142, 19.205], [1.082, 7.307, 17.961], [3.788, 4.478, 20.912], [8.762, 9.879, 19.668], [9.02, 3.328, 17.744], [1.594, 5.705, 17.867], [3.692, 7.306, 21.005], [0.452, 9.821, 20.961], [0.052, 2.669, 18.132], [1.607, 3.179, 14.492], [4.335, 2.951, 15.528], [5.605, 1.875, 19.895], [1.535, 10.329, 16.395]]}, "run_times": ["melt and quench of 2 cells with the learned potential PET-MAD, 64 runs (177 atoms): 2,389 to 5,946 s each on 4 vCPUs (AMD EPYC, Intel Xeon).", "r²SCAN relaxation, 128 runs (177 atoms): 175 to 1,146 s each on 16 vCPUs (AMD EPYC, Intel Xeon).", "HSE06 single point, 2 runs (177 atoms): 829 to 1,433 s each on 16 vCPUs (AMD EPYC, Intel Xeon)."]}